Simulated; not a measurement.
{"series": "a molecule that passivates one dangling bond and frees an H atom (at H112, a dangling bond on In, backed by two As and one O) in a stack of Al₂O₃ on In-terminated InAs(001), by the molecule", "what_changes": "the molecule", "about": "These values are gathered from the members' own records, and the series may have further members that aren't given here. A pair of members is compared in the methods that have both. The methods disagree on it if two put it in opposite orders, each by more than any stated margin, and it's otherwise too close to tell if one is within that margin. Signs are counted likewise. A percentage is null where the mean size is within the margin. Agreement between methods doesn't show that they're right.", "quantities": [{"quantity": "the reverse barrier, in eV", "methods_and_checks": ["Plane-wave PAW DFT, with waves that fade out about a cutoff of 510 eV and end at 561, the one k-point (¼, ¼, ¼) and 0.01 eV of Gaussian smearing. A learned potential proposed each route, and r²SCAN and HSE06 each relaxed its ends and its elastic band, unless a member's note says otherwise. The other hybrids are single points on HSE06's path, and the other functionals on r²SCAN's. Each member has its own lowest route, so the partner atoms can differ, as well as what the series changes. A route has a start and an end. Each is this route's own local minimum, with the reactants or the products side by side, and their lowest form can lie well under it. A site alone was relaxed once from the clean stack's structure, with no search for lower forms. Against 10 measured activation energies of H₂'s reaction with dangling bonds and of the H's loss, with zero-point terms, HSE06 was 0.35 eV off on average (16% of their size). That missed our marks, but beat predicting no change between like cases. The others' mean misses were: HISS 0.36 eV (17%), r²SCAN 0.39 eV (18%). At the Si and Ge of a channel, its barriers counted from H₂ in the gas were on average 0.33 eV too low (21%), and its energies to free an H atom 0.48 eV too high (18%). Some of the measured barriers count from H₂ dissolved in the oxide, which could move that first error by 0.1 eV (6%) either way. Those are all in Si, SiGe, SiC or SiO₂, and no other material's, passivant's or step's energy was checked."], "members": [{"member": "H₂", "note": "In HSE06 and r²SCAN the H that is given off ends bonded to In5, and not as a free atom.", "HSE06": 0.1, "HISS": 0.09, "LC-ωPBE": 0.11, "r²SCAN": 0.09, "r²SCAN+rVV10": 0.09, "RPBE": 0.08}, {"member": "H₂O", "note": "In HSE06 and r²SCAN the H that is given off ends bonded to In5, and not as a free atom. In HSE06 the program warned that an end may lie above its minimum, which would make the barrier from it too low. In r²SCAN another route's end, with the products placed otherwise, lies 2.18 eV under this one's, so the barrier from there is that much higher. The two paths differ in whether In81–O215 and Al179–O189 change, so some of the functionals' spread may come from that.", "HSE06": 0.08, "HISS": 0.08, "LC-ωPBE": 0.02, "r²SCAN": 0.08, "r²SCAN+rVV10": 0.07, "RPBE": 0.06}, {"member": "NH₃", "note": "In r²SCAN the H that is given off ends bonded to As13, and not as a free atom. In r²SCAN the path passes a well of at least 0.25 eV, so it is more than one step, and only one of its tops was climbed. The hybrids' values are single points on r²SCAN's path. In HSE06, HISS, r²SCAN, r²SCAN+rVV10 and RPBE throughout the step a carrier stays in the stack's own bands, or on atoms further from the site, so the reacting atoms have another charge than the cell's, and the energies have no correction.", "HSE06": 1.0, "HISS": 0.98, "r²SCAN": 1.01, "r²SCAN+rVV10": 1.02, "RPBE": 0.96}], "agreement": {"margin": 0.05, "all methods": {"on_each_member's_sign": {"agree": 2, "disagree": 0, "too_close_to_tell": 1}, "on_each_pair's_order": {"agree": 2, "disagree": 0, "too_close_to_tell": 1}}, "HISS against HSE06": {"on_each_member's_sign": {"agree": 3, "disagree": 0}, "on_each_pair's_order": {"agree": 2, "disagree": 0, "too_close_to_tell": 1}, "mean_difference": -0.01, "mean_absolute_difference_as_percent_of_the_mean_size": 2.5, "mean_absolute_difference_in_changes_between_members_as_percent_of_their_mean_size": 2.2}, "r²SCAN against HSE06": {"on_each_member's_sign": {"agree": 3, "disagree": 0}, "on_each_pair's_order": {"agree": 2, "disagree": 0, "too_close_to_tell": 1}, "mean_difference": 0.0, "mean_absolute_difference_as_percent_of_the_mean_size": 1.7, "mean_absolute_difference_in_changes_between_members_as_percent_of_their_mean_size": 2.2}, "r²SCAN+rVV10 against HSE06": {"on_each_member's_sign": {"agree": 3, "disagree": 0}, "on_each_pair's_order": {"agree": 2, "disagree": 0, "too_close_to_tell": 1}, "mean_difference": 0.0, "mean_absolute_difference_as_percent_of_the_mean_size": 3.4, "mean_absolute_difference_in_changes_between_members_as_percent_of_their_mean_size": 3.3}, "RPBE against HSE06": {"on_each_member's_sign": {"agree": 3, "disagree": 0}, "on_each_pair's_order": {"agree": 2, "disagree": 0, "too_close_to_tell": 1}, "mean_difference": -0.0267, "mean_absolute_difference_as_percent_of_the_mean_size": 6.8, "mean_absolute_difference_in_changes_between_members_as_percent_of_their_mean_size": 2.2}, "LC-ωPBE against HSE06": {"on_each_member's_sign": {"agree": 1, "disagree": 0, "too_close_to_tell": 1}, "on_each_pair's_order": {"agree": 0, "disagree": 0, "too_close_to_tell": 1}, "mean_difference": -0.025, "mean_absolute_difference_as_percent_of_the_mean_size": 38.9, "mean_absolute_difference_in_changes_between_members_as_percent_of_their_mean_size": null}}}, {"quantity": "the top's height over the separated reactants, with the site neutral, any molecule in the gas and any carrier at the band edge of InAs, in eV", "methods_and_checks": ["Plane-wave PAW DFT, with waves that fade out about a cutoff of 510 eV and end at 561, the one k-point (¼, ¼, ¼) and 0.01 eV of Gaussian smearing. A learned potential proposed each route, and r²SCAN and HSE06 each relaxed its ends and its elastic band, unless a member's note says otherwise. The other hybrids are single points on HSE06's path, and the other functionals on r²SCAN's. Each member has its own lowest route, so the partner atoms can differ, as well as what the series changes. A route has a start and an end. Each is this route's own local minimum, with the reactants or the products side by side, and their lowest form can lie well under it. A site alone was relaxed once from the clean stack's structure, with no search for lower forms. Against 10 measured activation energies of H₂'s reaction with dangling bonds and of the H's loss, with zero-point terms, HSE06 was 0.35 eV off on average (16% of their size). That missed our marks, but beat predicting no change between like cases. The others' mean misses were: HISS 0.36 eV (17%), r²SCAN 0.39 eV (18%). At the Si and Ge of a channel, its barriers counted from H₂ in the gas were on average 0.33 eV too low (21%), and its energies to free an H atom 0.48 eV too high (18%). Some of the measured barriers count from H₂ dissolved in the oxide, which could move that first error by 0.1 eV (6%) either way. Those are all in Si, SiGe, SiC or SiO₂, and no other material's, passivant's or step's energy was checked."], "members": [{"member": "H₂", "note": "In HSE06 and r²SCAN the H that is given off ends bonded to In5, and not as a free atom.", "HSE06": 2.19, "HISS": 2.13, "LC-ωPBE": 2.01}, {"member": "H₂O", "note": "In HSE06 and r²SCAN the H that is given off ends bonded to In5, and not as a free atom. In HSE06 the program warned that an end may lie above its minimum, which would make the barrier from it too low. In r²SCAN another route's end, with the products placed otherwise, lies 2.18 eV under this one's, so the barrier from there is that much higher. The two paths differ in whether In81–O215 and Al179–O189 change, so some of the functionals' spread may come from that.", "HSE06": 2.01, "HISS": 1.91, "LC-ωPBE": 1.68}], "agreement": {"margin": 0.05, "all methods": {"on_each_member's_sign": {"agree": 2, "disagree": 0}, "on_each_pair's_order": {"agree": 1, "disagree": 0}}, "HISS against HSE06": {"on_each_member's_sign": {"agree": 2, "disagree": 0}, "on_each_pair's_order": {"agree": 1, "disagree": 0}, "mean_difference": -0.08, "mean_absolute_difference_as_percent_of_the_mean_size": 3.8, "mean_absolute_difference_in_changes_between_members_as_percent_of_their_mean_size": 22.2}, "LC-ωPBE against HSE06": {"on_each_member's_sign": {"agree": 2, "disagree": 0}, "on_each_pair's_order": {"agree": 1, "disagree": 0}, "mean_difference": -0.255, "mean_absolute_difference_as_percent_of_the_mean_size": 12.1, "mean_absolute_difference_in_changes_between_members_as_percent_of_their_mean_size": 83.3}}}]}